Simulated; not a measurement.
{"formula": "GdAl22O34", "space_group": "P-1", "property": "effective masses", "method": {"name": "r²SCAN without spin–orbit coupling or phonons, as the bare bands' conductivity masses, averaged over each edge's carriers at 300 K", "program": "The DFT code and BoltzTraP2 26.3.1", "known_error": "We have no test on magnets or on bands as narrow as its electrons' and holes', whose masses depend strongly on the functional, and whose real carriers often hop as small polarons."}, "notes": ["A carrier's mass is the harmonic mean over directions.", "The distance to the next band is the least at one k-point, among the states within 0.1 eV of the edge.", "Spin–orbit coupling on its heavy atoms can change the masses markedly.", "The moments are held in their order, which a real crystal may have lost at 300 K. Another order, even of nearly the same energy, can halve or double a heavy mass.", "Values are capped at 50 mₑ. A heavier mass is only rough, and the interpolation's noise can make it far too light.", "The calculated cell is nearly 4 copies of a smaller one. That folds the bands, so the next band can be the same one, brought from another wavevector.", "The remaining notes are on the crystal's structure and ground state.", "r²SCAN can choose the wrong magnetic order, or give one to a crystal that really has none."], "caution": "Some of these results are doubtful; see the notes after them.", "values": {"electron_mass_mₑ": "over 50", "electron_masses_by_direction_mₑ": {"at 5° from a": "over 50", "across that direction": "over 50"}, "electron_density_of_states_mass_mₑ": 19, "effective_density_of_conduction_states_at_300_K_per_cm3": 2e+21, "distance_to_the_next_conduction_band_of_its_spin_eV": 0.05, "hole_mass_mₑ": 42, "hole_masses_by_direction_mₑ": {"at 4° from a": 21, "at 12° from the normal to the ab plane": "over 50", "at 5° from the normal to the ac plane": "over 50"}, "hole_density_of_states_mass_mₑ": 11, "effective_density_of_valence_states_at_300_K_per_cm3": 9e+20, "distance_to_the_next_valence_band_of_its_spin_eV": "over 3"}, "structure": {"cell": {"a": 5.592, "b": 9.711, "c": 11.664, "alpha": 97.9, "beta": 103.56, "gamma": 90.2}, "sites": [["Gd", "1a", 0, 0, 0], ["Al", "1b", 0, 0, 0.5], ["Al", "1h", 0.5, 0.5, 0.5], ["Al", "2i", 0.0243, 0.674, 0.5489], ["Al", "2i", 0.104, 0.2034, 0.718], ["Al", "2i", 0.1444, 0.5485, 0.2837], ["Al", "2i", 0.1543, 0.0509, 0.2946], ["Al", "2i", 0.1704, 0.7231, 0.8505], ["Al", "2i", 0.3298, 0.775, 0.1472], ["Al", "2i", 0.3533, 0.4511, 0.7168], ["Al", "2i", 0.3553, 0.9511, 0.7165], ["Al", "2i", 0.3966, 0.2979, 0.2855], ["Al", "2i", 0.4757, 0.8241, 0.4472], ["O", "2i", 0.0444, 0.8597, 0.5983], ["O", "2i", 0.055, 0.3508, 0.6126], ["O", "2i", 0.1116, 0.7027, 0.2106], ["O", "2i", 0.1121, 0.1963, 0.2076], ["O", "2i", 0.1321, 0.0442, 0.7882], ["O", "2i", 0.1418, 0.5464, 0.7925], ["O", "2i", 0.1878, 0.907, 0.4002], ["O", "2i", 0.2112, 0.7873, 0.9991], ["O", "2i", 0.2156, 0.4037, 0.3992], ["O", "2i", 0.2845, 0.0939, 0.604], ["O", "2i", 0.312, 0.5943, 0.5985], ["O", "2i", 0.3522, 0.9566, 0.2066], ["O", "2i", 0.3621, 0.4527, 0.2158], ["O", "2i", 0.3898, 0.2979, 0.794], ["O", "2i", 0.3891, 0.7967, 0.7874], ["O", "2i", 0.4481, 0.1482, 0.3913], ["O", "2i", 0.4529, 0.6402, 0.3996]], "relaxed_in": "r²SCAN", "starting_structure": "a calculated one from the Materials Project"}, "ground_state": {"method": "r²SCAN", "program": "dft", "energy_above_hull_meV_per_atom": 62, "magnetic_order": "antiferromagnetic"}, "notes_on_the_results": {"notes": ["Electrons: 63000 mₑ at 5° from a and over 100000 across that direction, with a harmonic mean of over 100000. Their density-of-states mass, with all bands and valleys, is 18.5 mₑ. At the edge's own wavevector, the next band of its spin lies 0.05 eV higher. Among the states within 0.1 eV of the edge, that vertical distance is no smaller.", "Holes: 21.4 mₑ at 4° from a, 62 at 12° from the normal to the ab plane and 120 at 5° from the normal to the ac plane, with a harmonic mean of 42.1. Their density-of-states mass, with all bands and valleys, is 10.9 mₑ. At the edge's own wavevector, the next band of its spin lies 4.76 eV lower. Among the states within 0.1 eV of the edge, that vertical distance falls to about 4.63 eV.", "The gap of these bands, 0.31 eV, is well under HSE06's, 1.49, so their edges may be other states than the real ones, or have other shapes.", "The remaining notes are on the crystal's structure and ground state.", "In r²SCAN, a gap as narrow as this crystal's is often half the real one, or less."]}, "run_times": {"this_property": ["r²SCAN single point with band energies, 4 runs (114 atoms, 48 k-points, spin-polarised): from 4.2 min (bands at 26 k-points) to 16 min (bands at 320 k-points) on 16 vCPUs (AMD EPYC), summing to 41 min.", "BoltzTraP2, band interpolation and Boltzmann transport (114 atoms, 16 bands, 40 irreducible k-points): 5 s on 4 vCPUs (AMD EPYC).", "Together these used 11 vCPU-hours."]}}